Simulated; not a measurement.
{"formula": "InZr4S8", "space_group": "R-3m", "property": "relaxed structure and formation energy", "method": {"name": "r²SCAN+rVV10", "program": "dft", "known_error": "On compounds with a large volume per atom in our tests, it missed measured formation enthalpies by 0.06 eV per atom and volumes by 1.7% on average. Its competing phases and elements may have used one too. Put on one zero, their energies agreed within 0.13 meV per atom in nine of ten, but about one magnetic run in fifty ended in another state."}, "notes": ["A learned potential took the relaxation's first steps, and DFT finished it. No distortion of lower symmetry was looked for, except any that an order of spins or orbitals brings, so the crystal may be unstable against one.", "The hull is built from a list of measured and predicted phases of these elements, in the same method. Most of those were relaxed by a learned potential and then loosely by DFT, which in a few left the potential's cell as it was.", "In our tests the cohesive energies of 22 transition metals missed by 0.4 eV per atom on average, and a compound carries its elements' errors in proportion.", "The states at the Fermi level are averaged over about 0.1 eV.", "A label such as Zr1 counts that element's sites, in the structure's order.", "Our list of phases has no other structure of this formula, so none was compared."], "values": {"formation_energy_eV_per_atom": -1.641, "energy_above_hull_meV_per_atom": 26, "cohesive_energy_eV_per_atom": 5.58, "band_gap_eV": 0.0, "states_at_fermi_level_per_eV_per_atom": 0.3, "unenhanced_sommerfeld_coefficient_mJ_per_K2_per_mol_of_atoms": 0.7, "density_g_per_cm3": 3.78, "volume_Å3_per_atom": 24.91, "magnetic_order": "none", "dimensions_of_bonding": 3, "is_polar": false, "nearest_neighbours_Å": {"Zr–S": 2.56, "In–S": 2.92}, "neighbours": {"In": "6 S at 2.92 Å [InS₆ octahedron, angles 77 to 103°]", "Zr1": "6 S at 2.59 Å [ZrS₆ octahedron]", "Zr2": "6 S (2 at 2.56 and 4 at 2.58 Å) [ZrS₆ octahedron]", "S1": "3 Zr at 2.56 Å", "S2": "3 Zr (2 at 2.58 and 1 at 2.59 Å) and 1 In at 2.92 Å"}, "shortest_distances_of_other_pairs_Å": {"Zr–Zr": 3.64}, "lowest_mixture_of_other_formulas": [{"formula": "Zr5S8", "space_group": "R-3m", "share_of_atoms": 0.5, "formation_energy_eV_per_atom": -1.872, "structure_is_by_analogy": true}, {"formula": "ZrS2", "space_group": "P-3m1", "share_of_atoms": 0.346, "formation_energy_eV_per_atom": -1.796, "structure_is_from": "the Materials Project"}, {"formula": "InS", "space_group": "Pnnm", "share_of_atoms": 0.154, "formation_energy_eV_per_atom": -0.706, "structure_is_from": "the Materials Project"}], "energy_above_that_mixture_meV_per_atom": 26}, "structure": {"cell": {"a": 7.27, "c": 21.219}, "sites": [["In", "3a", 0, 0, 0], ["Zr", "3b", 0, 0, 0.5], ["Zr", "9d", 0.5, 0, 0.5], ["S", "6c", 0, 0, 0.2359], ["S", "18h", 0.1671, 0.8329, 0.5709]], "relaxed_in": "r²SCAN+rVV10", "before_relaxation": {"source": "a calculated one from the Alexandria database", "space_group": "R-3m", "cell": {"a": 7.313, "c": 22.743}, "sites": [["In", "3a", 0, 0, 0], ["Zr", "3b", 0, 0, 0.5], ["Zr", "9d", 0.5, 0, 0.5], ["S", "6c", 0, 0, 0.2317], ["S", "18h", 0.1666, 0.8334, 0.5665]]}}, "notes_on_the_results": {"notes": ["Through its 6 S, In shares edges with 6 Zr, and corners with 6 Zr. Through its 6 S, Zr1 shares edges with 6 Zr, and corners with 6 In. Through its 6 S, Zr2 shares edges with 2 In and 6 Zr.", "The formation energy is relative to fcc In, ω-Zr (lower in r²SCAN+rVV10 than its usual form) and orthorhombic S₈.", "No lower state came from starting with parallel spins."]}, "run_times": {"relaxation_and_ground_state": ["The learned potential PET-MAD, first guess at the structure, which DFT may not use (13 atoms): 17 s on 4 vCPUs (Intel Xeon).", "r²SCAN+rVV10 single point, 2 runs (13 atoms): 10 s (100 k-points, light settings) and 12 s (25 k-points, spin-polarised) on 4 vCPUs (AMD EPYC).", "r²SCAN+rVV10 single point, 3 runs (13 atoms): from 6 s (100 k-points, spin-polarised, light settings) to 9 s (320 k-points) on 16 vCPUs (AMD EPYC), summing to 22 s.", "r²SCAN+rVV10 relaxation, 2 runs (13 atoms): 9 s (100 k-points, 9 steps) and 13 s (5×5×5 k-mesh, 5 steps) on 16 vCPUs (AMD EPYC).", "r²SCAN+rVV10 single point with band energies (13 atoms, 196 k-points, bands at 90 k-points): 15 s on 16 vCPUs (AMD EPYC).", "Together these used 18 vCPU-minutes."]}}